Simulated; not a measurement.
{"formula": "CuGaZrTe3", "space_group": "P2_1/m", "property": "band gap under pressure", "method": {"name": "r²SCAN+rVV10, from cells of slightly less and more volume with the shape and atoms relaxed, at 0 K", "program": "dft", "known_error": "In our tests of r²SCAN on nine mostly stiff crystals without moments, the gap's dE/d ln V was on average 1.0 eV from the measured one and its dE/dP 7 meV per GPa, though a soft crystal's error per GPa can be many times that."}, "notes": ["The remaining notes are on the crystal's structure and ground state.", "r²SCAN+rVV10 puts Cu's and Ag's filled d levels too high, so such a compound's gap is typically 0.6 to 1.1 eV too narrow, and can close."], "caution": "Some of these results are doubtful; see the notes after them.", "values": {"gap_slope_with_pressure_meV_per_GPa": null, "gap_slope_with_log_volume_eV": null, "least_direct_gap_slope_with_log_volume_eV": null, "hydrostatic_bulk_modulus_GPa": 35.5}, "structure": {"cell": {"a": 8.662, "b": 4.022, "c": 9.548, "beta": 106.92}, "sites": [["Cu", "2e", 0.0816, 0.25, 0.0907], ["Ga", "2e", 0.2133, 0.25, 0.7479], ["Zr", "2e", 0.692, 0.25, 0.677], ["Te", "2e", 0.0864, 0.25, 0.3642], ["Te", "2e", 0.5615, 0.25, 0.3479], ["Te", "2e", 0.7605, 0.25, 0.9843]], "relaxed_in": "r²SCAN+rVV10", "starting_structure": "a calculated one from the Alexandria database"}, "ground_state": {"method": "r²SCAN+rVV10", "program": "dft", "energy_above_hull_meV_per_atom": 124, "band_gap_eV": 0.06, "band_gap_with_spin_orbit_eV": 0.0, "magnetic_order": "none"}, "notes_on_the_results": {"notes": ["With 1% less and more volume (steps of 0.01 in ln V), and the shape and atoms relaxed, the pressure changes by +0.36 and −0.35 GPa, which is a bulk modulus of 35.5 GPa. Each 1% of volume changes a by 0.41%, b by 0.29% and c by 0.34%, and the angles too.", "The r²SCAN+rVV10 gap falls under 0.05 eV, which counts as none, when squeezed, so no slope is given. From the squeezed cell to the stretched one, the conduction bands begin 0.043, 0.061 and 0.081 eV above the top of the valence bands.", "Spin–orbit coupling closes the gap in r²SCAN+rVV10, so these values, which leave it out, may be far off.", "The remaining notes are on the crystal's structure and ground state.", "Spin–orbit coupling takes the ground state's density of states at the Fermi level from 0.00 to 0.03 per eV per atom."]}, "run_times": {"this_property": ["r²SCAN+rVV10 relaxation in a fixed cell, 9 runs (12 atoms, 120 k-points): from 6 s (1 step) to 55 s (6 steps) on 16 vCPUs, summing to 4.3 min.", "r²SCAN+rVV10 single point with band energies, 3 runs (12 atoms, 72 k-points): from 26 s to 39 s (both of those: bands at 131 k-points) on 16 vCPUs (Intel Xeon), summing to 93 s.", "Together these used 94 vCPU-minutes."]}}